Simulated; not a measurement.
{"material": "amorphous B₀.₆P₀.₄O₁.₉ on monolayer WSe₂", "family": "amorphous insulators on monolayer channels", "design": {"channel": "WSe2", "host": "B", "guest": "P", "share": 0.4, "nitrogen": 0}, "what": "one periodic stack of amorphous B₀.₆P₀.₄O₁.₉ and monolayer WSe₂, with two interfaces", "formula": "W12B30H8O99P20Se24", "method": "A stack is periodic, with one perfect trigonal prismatic sheet of 12 formula units between the two faces of a film of the insulator. The film was melted and quenched alone by the learned potential PET-MAD, with every mass set to 25 u, and four hydrogens on each face, which extra anions balance (two H₂O in an oxide). Restraints kept it within 21 Å, the anions apart, and each hydrogen on an anion near its face. That potential, with D3's dispersion, laid the sheet on the film and set the stack's height. Then r²SCAN+rVV10 relaxed its atoms for up to about eight steps at Γ, and r²SCAN at one other k-point lined up the sheet and the film's middle by the potentials at their atoms. The insulator's edges are medians over 6 cells of the glass alone, which PET-MAD quenched and r²SCAN relaxed. They are from PBE0 with 1/ε∞ of exact exchange, in one snapshot of PET-MAD's zero-point and 300 K vibrations. The sheet is cut from the 2H crystal, as r²SCAN+rVV10 relaxes that. Its edges are the free sheet's in HSE06, each moved as spin–orbit coupling moves r²SCAN's. The code is our DFT code, but for the crystal, the spin–orbit shifts and the glass's ε∞, which are VASP's.", "check_against_measurements": {"summary": "This method failed its check, against 20 barriers for holes by photoemission on MoS₂ and WS₂ of one or more layers. A change of insulator was 1.31 eV off (root mean square), where 0.5 was allowed and predicting no change gives 1.28. The values were 1.0 eV off, and the worst, one each of TiO₂ and ZnO, 2.5 eV. Three changes of channel on silica were 0.95 eV off, against 0.57. Six conduction edges by internal photoemission were from 0.4 eV too low to 1.4 eV too high. These figures are from before hydrogen was tethered to the anions in the melt. The channel's gap, which the barrier for electrons subtracts, is unchecked, as are the density, the permittivity and the bonds.", "properties": {}}, "caveats": ["The barriers rest on the dipoles of the film's faces, which the potential and the assumed amount of hydrogen set, and the standard errors leave that out. The potential feels no long-range field, and nothing keeps a film unpolarised. So a stack's barriers are for the film's middle, between faces whose own can differ by 2 eV. An insulator that is grown on a sheet may meet it quite differently, and its screening of the sheet's gap isn't included.", "A stack has a gap if r²SCAN gives it over 0.3 eV at its one k-point. The others are averaged in, and the mean is unsound if they are the majority.", "By our own rule, a cell is partly crystallised if its cations' strongest Bragg peak is over half a perfect crystal's. Glassy ones have 0.15 to 0.4 of it, and some lie between.", "The hybrid's gaps of these glasses can miss those of real films by about 2 eV either way. Silica's is 9.9 eV against a measured 8.9 (Afanas'ev and Stesmans, 2000).", "The quick quench leaves defects in some films, such as molecules of water, or silicon with under four anions."], "this_stack": {"electron_barrier_ev": 3.334, "hole_barrier_ev": 4.791, "r2scan_gap_at_one_k_point_ev": 0.189}, "mean_of_all_stacks": {"electron_barrier_ev": 2.695, "hole_barrier_ev": 5.42, "percent_with_a_gap": 75.0}, "partly_crystallised": false, "strongest_bragg_peak_of_the_cations": 0.157, "closest_pair_across_without_hydrogen": {"atoms": "Se–O", "angstrom": 2.77}, "hydrogens_on_no_anion": 0, "oxygens_with_two_or_more_hydrogens": 2, "quench_ps": 15.6, "structure_from_learned_potential": {"lattice_angstrom": [[11.424, 0.0, 0.0], [-5.712, 9.894, 0.0], [0.0, 0.0, 27.487]], "sites_fractional": [["W", 0.1923, 0.694, 0.0672], ["Se", 0.8586, 0.3608, 0.0064], ["Se", 0.8588, 0.3599, 0.1273], ["W", 0.3576, 0.0268, 0.0666], ["Se", 0.0262, 0.6931, 0.0067], ["Se", 0.0257, 0.6959, 0.1266], ["W", 0.1928, 0.1936, 0.0655], ["Se", 0.8575, 0.8594, 0.0052], ["Se", 0.8593, 0.8617, 0.1268], ["W", 0.3587, 0.5261, 0.067], ["Se", 0.0255, 0.1945, 0.0052], ["Se", 0.0278, 0.194, 0.1258], ["W", 0.5251, 0.8605, 0.0666], ["Se", 0.1922, 0.5268, 0.0069], ["Se", 0.1917, 0.5264, 0.1277], ["W", 0.525, 0.36, 0.0664], ["Se", 0.1925, 0.0266, 0.005], ["Se", 0.1898, 0.0261, 0.1259], ["W", 0.6928, 0.6933, 0.0669], ["Se", 0.3597, 0.3613, 0.0056], ["Se", 0.3581, 0.3586, 0.1269], ["W", 0.8593, 0.0274, 0.066], ["Se", 0.526, 0.693, 0.0069], ["Se", 0.5256, 0.6938, 0.1274], ["W", 0.6916, 0.1936, 0.0666], ["Se", 0.3582, 0.8605, 0.0067], ["Se", 0.3592, 0.8613, 0.1274], ["W", 0.8589, 0.5274, 0.0671], ["Se", 0.5248, 0.193, 0.0061], ["Se", 0.5242, 0.1932, 0.1271], ["W", 0.0244, 0.8602, 0.0656], ["Se", 0.6926, 0.5266, 0.0063], ["Se", 0.6914, 0.5262, 0.1275], ["W", 0.0255, 0.3601, 0.0667], ["Se", 0.6914, 0.0271, 0.0058], ["Se", 0.6927, 0.0271, 0.1266], ["B", 0.024, 0.6339, 0.3352], ["O", 0.0096, 0.5945, 0.2242], ["O", 0.7601, 0.1993, 0.535], ["O", 0.9021, 0.6765, 0.7725], ["P", 0.9501, 0.5992, 0.428], ["O", 0.9103, 0.0998, 0.7832], ["O", 0.8387, 0.9487, 0.283], ["O", 0.2522, 0.2254, 0.6749], ["O", 0.9101, 0.6062, 0.9037], ["O", 0.5619, 0.9297, 0.6574], ["B", 0.2417, 0.8583, 0.8241], ["B", 0.2935, 0.7816, 0.7446], ["B", 0.6236, 0.5452, 0.8289], ["O", 0.3246, 0.1239, 0.5694], ["O", 0.244, 0.6411, 0.7352], ["B", 0.9928, 0.5645, 0.8881], ["O", 0.267, 0.5934, 0.8415], ["O", 0.0703, 0.0702, 0.2512], ["O", 0.9083, 0.5202, 0.7222], ["B", 0.2007, 0.6665, 0.4518], ["O", 0.1553, 0.1897, 0.4672], ["O", 0.0162, 0.1484, 0.6583], ["O", 0.0851, 0.9757, 0.6699], ["B", 0.4577, 0.2305, 0.5681], ["O", 0.6358, 0.7908, 0.5555], ["P", 0.2326, 0.1843, 0.2474], ["O", 0.3909, 0.7289, 0.5698], ["B", 0.1958, 0.0996, 0.5687], ["O", 0.4643, 0.5665, 0.5942], ["O", 0.4823, 0.8757, 0.3714], ["B", 0.6123, 0.1344, 0.5441], ["O", 0.8286, 0.3838, 0.816], ["O", 0.9384, 0.2894, 0.3655], ["O", 0.6192, 0.1622, 0.4158], ["O", 0.7652, 0.5854, 0.2561], ["O", 0.264, 0.4466, 0.6954], ["O", 0.1846, 0.9258, 0.8438], ["O", 0.8042, 0.0092, 0.7058], ["P", 0.9313, 0.3918, 0.8565], ["B", 0.5076, 0.9699, 0.6934], ["B", 0.3837, 0.2297, 0.4276], ["O", 0.8847, 0.0907, 0.2074], ["O", 0.1724, 0.5331, 0.594], ["O", 0.6829, 0.5801, 0.6155], ["B", 0.049, 0.4401, 0.6123], ["O", 0.2997, 0.1554, 0.3898], ["P", 0.855, 0.7717, 0.7962], ["O", 0.883, 0.2816, 0.8919], ["O", 0.5711, 0.2338, 0.558], ["O", 0.3746, 0.2133, 0.9065], ["P", 0.939, 0.0819, 0.255], ["P", 0.2196, 0.1994, 0.3549], ["O", 0.4412, 0.6053, 0.505], ["P", 0.2771, 0.6825, 0.609], ["B", 0.2971, 0.5271, 0.4842], ["O", 0.9322, 0.7449, 0.6218], ["O", 0.9568, 0.3287, 0.5896], ["O", 0.7907, 0.0622, 0.3453], ["O", 0.0505, 0.4015, 0.8227], ["O", 0.073, 0.1241, 0.3592], ["O", 0.7801, 0.0707, 0.6203], ["O", 0.391, 0.9454, 0.4348], ["O", 0.5535, 0.1011, 0.7032], ["O", 0.4188, 0.9831, 0.2558], ["O", 0.426, 0.1685, 0.4603], ["O", 0.6676, 0.4679, 0.8004], ["B", 0.8112, 0.6169, 0.6433], ["O", 0.9931, 0.6787, 0.3768], ["B", 0.1883, 0.4667, 0.8217], ["B", 0.3832, 0.8463, 0.4042], ["O", 0.706, 0.692, 0.808], ["O", 0.473, 0.3597, 0.5829], ["B", 0.4969, 0.8372, 0.3264], ["O", 0.965, 0.2023, 0.2893], ["B", 0.8209, 0.0891, 0.7499], ["O", 0.0193, 0.4604, 0.6598], ["O", 0.7806, 0.287, 0.6837], ["O", 0.5045, 0.5763, 0.377], ["P", 0.134, 0.2542, 0.5094], ["O", 0.4738, 0.4405, 0.6665], ["O", 0.0929, 0.1117, 0.7377], ["O", 0.4816, 0.5022, 0.8228], ["B", 0.8649, 0.6132, 0.7286], ["O", 0.0778, 0.05, 0.8185], ["B", 0.3813, 0.4359, 0.7923], ["B", 0.1087, 0.6914, 0.2524], ["O", 0.321, 0.8289, 0.8549], ["P", 0.6698, 0.3344, 0.807], ["O", 0.3928, 0.3676, 0.7492], ["O", 0.435, 0.3666, 0.4309], ["O", 0.3686, 0.7058, 0.9214], ["B", 0.9987, 0.0461, 0.776], ["O", 0.2987, 0.1192, 0.2209], ["O", 0.2763, 0.7193, 0.4098], ["P", 0.2769, 0.6932, 0.8824], ["O", 0.9463, 0.8205, 0.8423], ["O", 0.6591, 0.5457, 0.8789], ["P", 0.9086, 0.3036, 0.5327], ["O", 0.0844, 0.6738, 0.4583], ["O", 0.8997, 0.8918, 0.7628], ["O", 0.8321, 0.5011, 0.6359], ["P", 0.9977, 0.8981, 0.6257], ["O", 0.2459, 0.3132, 0.2311], ["O", 0.7428, 0.1442, 0.7548], ["P", 0.3942, 0.4605, 0.4011], ["P", 0.8659, 0.0413, 0.6551], ["O", 0.2244, 0.407, 0.5169], ["B", 0.6749, 0.1958, 0.7262], ["O", 0.9801, 0.2189, 0.5154], ["O", 0.6183, 0.8512, 0.3123], ["B", 0.904, 0.1839, 0.3355], ["P", 0.3452, 0.6102, 0.7067], ["O", 0.2766, 0.1878, 0.3039], ["B", 0.6355, 0.0141, 0.6195], ["O", 0.8008, 0.6417, 0.6935], ["B", 0.9571, 0.4152, 0.3689], ["O", 0.2853, 0.357, 0.3625], ["O", 0.9374, 0.458, 0.4133], ["B", 0.107, 0.1112, 0.6893], ["O", 0.3551, 0.6644, 0.6543], ["O", 0.5763, 0.0417, 0.5845], ["B", 0.0735, 0.9388, 0.8347], ["O", 0.394, 0.7859, 0.293], ["O", 0.834, 0.5952, 0.4509], ["O", 0.2507, 0.41, 0.7977], ["O", 0.5383, 0.0591, 0.5021], ["O", 0.2229, 0.8133, 0.7771], ["B", 0.7462, 0.9525, 0.3159], ["O", 0.9546, 0.4326, 0.5092], ["O", 0.1575, 0.1927, 0.559], ["P", 0.4964, 0.6838, 0.5516], ["O", 0.0868, 0.9651, 0.5804], ["O", 0.2359, 0.6077, 0.4866], ["O", 0.4026, 0.8704, 0.7205], ["O", 0.0815, 0.7226, 0.298], ["O", 0.8669, 0.9156, 0.6303], ["P", 0.8766, 0.4342, 0.675], ["O", 0.4726, 0.6478, 0.7307], ["B", 0.35, 0.8481, 0.2616], ["O", 0.9977, 0.503, 0.3301], ["O", 0.2248, 0.7725, 0.6186], ["P", 0.3398, 0.3624, 0.6979], ["O", 0.5829, 0.2409, 0.8447], ["O", 0.3028, 0.4861, 0.4354], ["O", 0.1284, 0.6472, 0.9002], ["O", 0.6503, 0.2892, 0.7533], ["P", 0.5316, 0.4874, 0.6127], ["P", 0.509, 0.0912, 0.4503], ["O", 0.2352, 0.7647, 0.2338], ["H", 0.9202, 0.563, 0.2376], ["H", 0.3709, 0.0258, 0.2409], ["H", 0.7916, 0.6679, 0.2737], ["H", 0.6772, 0.5228, 0.2688], ["H", 0.4499, 0.2253, 0.8861], ["H", 0.6071, 0.5687, 0.9003], ["H", 0.2966, 0.1676, 0.8859], ["H", 0.8144, 0.5676, 0.8939]]}, "structure_after_r2scan": {"lattice_angstrom": [[11.424, 0.0, 0.0], [-5.712, 9.894, 0.0], [0.0, 0.0, 27.487]], "sites_fractional": [["W", 0.2091, 0.752, 0.0669], ["Se", 0.8736, 0.4205, 0.0061], ["Se", 0.8726, 0.4197, 0.1276], ["W", 0.3781, 0.0906, 0.0661], ["Se", 0.0439, 0.7552, 0.0056], ["Se", 0.0444, 0.7579, 0.1273], ["W", 0.2085, 0.2524, 0.0653], ["Se", 0.8733, 0.921, 0.0051], ["Se", 0.875, 0.9211, 0.1267], ["W", 0.3789, 0.5908, 0.0666], ["Se", 0.0423, 0.2562, 0.0048], ["Se", 0.0453, 0.256, 0.1272], ["W", 0.5392, 0.9214, 0.0665], ["Se", 0.2074, 0.5845, 0.0068], ["Se", 0.2084, 0.5857, 0.1278], ["W", 0.5391, 0.4208, 0.0664], ["Se", 0.2095, 0.0868, 0.0045], ["Se", 0.2084, 0.0876, 0.1258], ["W", 0.7086, 0.7518, 0.0664], ["Se", 0.3753, 0.4225, 0.005], ["Se", 0.373, 0.4202, 0.1272], ["W", 0.8788, 0.0914, 0.0663], ["Se", 0.544, 0.7563, 0.0058], ["Se", 0.5436, 0.7563, 0.1277], ["W", 0.7075, 0.2512, 0.0665], ["Se", 0.3739, 0.9208, 0.0057], ["Se", 0.3738, 0.9217, 0.1278], ["W", 0.8787, 0.5905, 0.0668], ["Se", 0.5435, 0.2558, 0.0053], ["Se", 0.5416, 0.2547, 0.1277], ["W", 0.0397, 0.9213, 0.0654], ["Se", 0.7094, 0.5867, 0.0059], ["Se", 0.7088, 0.5866, 0.1275], ["W", 0.038, 0.4194, 0.067], ["Se", 0.7086, 0.0869, 0.0054], ["Se", 0.7093, 0.0865, 0.1274], ["B", 0.0055, 0.5998, 0.3353], ["O", 0.9851, 0.5867, 0.221], ["O", 0.7636, 0.1938, 0.5346], ["O", 0.899, 0.6669, 0.7745], ["P", 0.9434, 0.5703, 0.4289], ["O", 0.9107, 0.0924, 0.7846], ["O", 0.8226, 0.9314, 0.2758], ["O", 0.2511, 0.2204, 0.676], ["O", 0.9025, 0.6023, 0.9063], ["O", 0.5643, 0.9204, 0.6554], ["B", 0.2342, 0.8465, 0.8169], ["B", 0.2886, 0.7802, 0.7392], ["B", 0.6183, 0.5366, 0.8293], ["O", 0.3218, 0.1139, 0.5689], ["O", 0.2385, 0.6379, 0.733], ["B", 0.9894, 0.5689, 0.8882], ["O", 0.264, 0.5691, 0.8564], ["O", 0.0602, 0.041, 0.2537], ["O", 0.9101, 0.5148, 0.7229], ["B", 0.1968, 0.6468, 0.4508], ["O", 0.1507, 0.1745, 0.4666], ["O", 0.0169, 0.1411, 0.6586], ["O", 0.0872, 0.9696, 0.6707], ["B", 0.4561, 0.2169, 0.5685], ["O", 0.6332, 0.782, 0.5599], ["P", 0.2232, 0.1431, 0.2462], ["O", 0.3867, 0.7134, 0.5699], ["B", 0.1928, 0.0892, 0.5686], ["O", 0.4596, 0.5478, 0.5915], ["O", 0.4781, 0.8481, 0.3696], ["B", 0.6133, 0.1237, 0.542], ["O", 0.8242, 0.3857, 0.8168], ["O", 0.9191, 0.2563, 0.3671], ["O", 0.6136, 0.1417, 0.4122], ["O", 0.7556, 0.5683, 0.2654], ["O", 0.2579, 0.4393, 0.6977], ["O", 0.182, 0.9118, 0.8414], ["O", 0.8051, 0.0065, 0.7065], ["P", 0.9301, 0.3967, 0.8566], ["B", 0.5116, 0.9624, 0.6914], ["B", 0.3799, 0.204, 0.4256], ["O", 0.9027, 0.0987, 0.2063], ["O", 0.1783, 0.5116, 0.5968], ["O", 0.6796, 0.5738, 0.6191], ["B", 0.0509, 0.426, 0.6139], ["O", 0.2996, 0.1301, 0.3871], ["P", 0.853, 0.7636, 0.7977], ["O", 0.8854, 0.2876, 0.8925], ["O", 0.5672, 0.2197, 0.555], ["O", 0.3991, 0.2512, 0.9029], ["P", 0.9384, 0.0684, 0.2541], ["P", 0.2084, 0.1656, 0.3541], ["O", 0.4466, 0.6023, 0.5038], ["P", 0.2764, 0.6642, 0.61], ["B", 0.3027, 0.5164, 0.4826], ["O", 0.9323, 0.7372, 0.624], ["O", 0.9574, 0.3133, 0.592], ["O", 0.7687, 0.0375, 0.3392], ["O", 0.0487, 0.4096, 0.8214], ["O", 0.0637, 0.0732, 0.3575], ["O", 0.7828, 0.0619, 0.6196], ["O", 0.3932, 0.9214, 0.4349], ["O", 0.5618, 0.0933, 0.7022], ["O", 0.4109, 0.9381, 0.259], ["O", 0.4224, 0.144, 0.4587], ["O", 0.6562, 0.4582, 0.7975], ["B", 0.8097, 0.6101, 0.6453], ["O", 0.9754, 0.6442, 0.3773], ["B", 0.1853, 0.4618, 0.8263], ["B", 0.3814, 0.8226, 0.403], ["O", 0.7049, 0.6839, 0.8103], ["O", 0.4775, 0.3434, 0.5896], ["B", 0.4826, 0.8008, 0.3248], ["O", 0.9656, 0.1816, 0.2924], ["B", 0.8239, 0.086, 0.751], ["O", 0.0216, 0.4577, 0.6596], ["O", 0.7859, 0.2819, 0.6832], ["O", 0.4884, 0.5262, 0.3672], ["P", 0.1358, 0.2447, 0.5083], ["O", 0.4695, 0.4389, 0.6687], ["O", 0.0913, 0.1034, 0.7383], ["O", 0.4771, 0.4963, 0.8242], ["B", 0.8638, 0.6055, 0.7302], ["O", 0.0782, 0.0427, 0.8194], ["B", 0.376, 0.4311, 0.7939], ["B", 0.0886, 0.6656, 0.2518], ["O", 0.3121, 0.8031, 0.8415], ["P", 0.6657, 0.3291, 0.8048], ["O", 0.3859, 0.3605, 0.7511], ["O", 0.4239, 0.3389, 0.4307], ["O", 0.3689, 0.7404, 0.9228], ["B", 0.9987, 0.0386, 0.7772], ["O", 0.2782, 0.0589, 0.2268], ["O", 0.2711, 0.6982, 0.4088], ["P", 0.2733, 0.6955, 0.8827], ["O", 0.9452, 0.8142, 0.8435], ["O", 0.6542, 0.5342, 0.879], ["P", 0.9119, 0.2984, 0.5348], ["O", 0.0803, 0.6541, 0.4569], ["O", 0.8978, 0.8831, 0.764], ["O", 0.8307, 0.4947, 0.637], ["P", 0.9973, 0.8899, 0.6274], ["O", 0.2431, 0.2651, 0.2204], ["O", 0.7494, 0.145, 0.7558], ["P", 0.3819, 0.4281, 0.3985], ["P", 0.8667, 0.0344, 0.6559], ["O", 0.2362, 0.3959, 0.5156], ["B", 0.68, 0.1913, 0.7257], ["O", 0.9856, 0.2197, 0.514], ["O", 0.6037, 0.8222, 0.3066], ["B", 0.8865, 0.1576, 0.3342], ["P", 0.3411, 0.6031, 0.7082], ["O", 0.2737, 0.1786, 0.3024], ["B", 0.6385, 0.0046, 0.6176], ["O", 0.7998, 0.6346, 0.6955], ["B", 0.9454, 0.3848, 0.3705], ["O", 0.2528, 0.3168, 0.3685], ["O", 0.94, 0.4322, 0.416], ["B", 0.1073, 0.1044, 0.6901], ["O", 0.3618, 0.6542, 0.6548], ["O", 0.579, 0.0331, 0.583], ["B", 0.0731, 0.93, 0.8346], ["O", 0.3704, 0.7358, 0.2955], ["O", 0.8252, 0.5585, 0.4528], ["O", 0.2463, 0.4079, 0.7993], ["O", 0.5458, 0.0457, 0.4997], ["O", 0.2161, 0.818, 0.7682], ["B", 0.7292, 0.9295, 0.3092], ["O", 0.9595, 0.4334, 0.5162], ["O", 0.1534, 0.1811, 0.5584], ["P", 0.4962, 0.6731, 0.5519], ["O", 0.0835, 0.9564, 0.5817], ["O", 0.2328, 0.5885, 0.4857], ["O", 0.4028, 0.8648, 0.7169], ["O", 0.0629, 0.6894, 0.2987], ["O", 0.8663, 0.9063, 0.6331], ["P", 0.879, 0.43, 0.6754], ["O", 0.4642, 0.6394, 0.7351], ["B", 0.3328, 0.8028, 0.2636], ["O", 0.9795, 0.4687, 0.3307], ["O", 0.2174, 0.7482, 0.6204], ["P", 0.3358, 0.357, 0.6996], ["O", 0.5759, 0.2292, 0.8407], ["O", 0.3148, 0.481, 0.4338], ["O", 0.1253, 0.6584, 0.8975], ["O", 0.6531, 0.2856, 0.751], ["P", 0.5298, 0.477, 0.6147], ["P", 0.5079, 0.0702, 0.4482], ["O", 0.2179, 0.7287, 0.2351], ["H", 0.8982, 0.5606, 0.2364], ["H", 0.3646, 0.9833, 0.2449], ["H", 0.7792, 0.6563, 0.2781], ["H", 0.6771, 0.5061, 0.284], ["H", 0.4554, 0.2319, 0.8809], ["H", 0.575, 0.474, 0.8975], ["H", 0.3124, 0.2129, 0.887], ["H", 0.8064, 0.5584, 0.8963]]}, "definitions": "The barrier for holes is the channel's valence edge less the insulator's, and that for electrons is the insulator's conduction edge less the channel's. By our own rule, the glass's valence edge passes over one filled level for every 20 anions, which in oxides usually puts it 0.2 to 0.7 eV under the highest, and with nitrogen can put it further. Its conduction edge passes over up to as many empty levels that are spread over fewer than ten atoms.", "run_times": ["r²SCAN and HSE06 on the channel in our DFT code, 2 runs (3 to 12 atoms): 24 to 45 s each on 16 vCPUs (AMD EPYC, Intel Xeon).", "melt, quench and vibrations of the glass with PET-MAD, 6 runs (116 atoms): 2,556 to 2,947 s each on 4 vCPUs (AMD EPYC).", "r²SCAN relaxation of the glass in our DFT code, 6 runs (116 atoms): 564 to 1,702 s each on 16 vCPUs (AMD EPYC).", "levels of the glass in our DFT code, once with HSE06 and twice with dielectric-dependent PBE0, 6 runs (116 atoms): 204 to 500 s each on 16 vCPUs (AMD EPYC).", "melt and quench of the film with PET-MAD, 16 runs (157 atoms): 1,180 to 2,728 s each on 4 vCPUs (AMD EPYC, Intel Xeon).", "relaxation of the sheet on the film with PET-MAD and D3, 16 runs (193 atoms): 499 to 856 s each on 4 vCPUs (AMD EPYC).", "r²SCAN+rVV10 relaxation of the stack in our DFT code, 16 runs (193 atoms): 77 to 169 s each on 16 vCPUs (AMD EPYC, Intel Xeon)."]}